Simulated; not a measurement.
{"formula": "SrCaNi10", "space_group": "Pmmm", "property": "relaxed structure and formation energy", "method": {"name": "r²SCAN", "program": "dft", "known_error": "On magnetic metals in our tests, it missed measured formation enthalpies by 0.08 eV per atom and volumes by 2% on average. Its competing phases and elements may have used any of our builds. Put on one zero, their energies agreed within 0.13 meV per atom in nine of ten, but about one magnetic run in fifty ended in another state."}, "notes": ["A learned potential took the relaxation's first steps, and DFT finished it. No distortion of lower symmetry was looked for, except any that an order of spins or orbitals brings, so the crystal may be unstable against one.", "The hull is built from a list of measured and predicted phases of these elements, in the same method. Most of those were relaxed by a learned potential and then loosely by DFT, which in a few left the potential's cell as it was.", "In our tests the cohesive energies of 22 transition metals missed by 0.4 eV per atom on average, and a compound carries its elements' errors in proportion.", "The states at the Fermi level are averaged over about 0.1 eV.", "A label such as Ni1 counts that element's sites, in the structure's order.", "Our list of phases has no other structure of this formula, so none was compared.", "r²SCAN can give a metal moments that are too large, or that the real one lacks, and can choose the wrong order."], "structure": {"cell": {"a": 3.89, "b": 4.949, "c": 8.584}, "sites": [["Sr", "1a", 0, 0, 0], ["Ca", "1g", 0, 0.5, 0.5], ["Ni", "1d", 0.5, 0, 0.5], ["Ni", "1f", 0.5, 0.5, 0], ["Ni", "2q", 0, 0, 0.3394], ["Ni", "2r", 0, 0.5, 0.1737], ["Ni", "4v", 0.5, 0.2528, 0.2552]], "relaxed_in": "r²SCAN", "before_relaxation": {"source": "a calculated one from the Alexandria database", "space_group": "Pmmm", "cell": {"a": 3.938, "b": 4.996, "c": 8.656}, "sites": [["Sr", "1a", 0, 0, 0], ["Ca", "1g", 0, 0.5, 0.5], ["Ni", "1d", 0.5, 0, 0.5], ["Ni", "1f", 0.5, 0.5, 0], ["Ni", "2q", 0, 0, 0.3393], ["Ni", "2r", 0, 0.5, 0.1737], ["Ni", "4v", 0.5, 0.2525, 0.2549]]}}, "values": {"formation_energy_eV_per_atom": -0.027, "energy_above_hull_meV_per_atom": 22, "cohesive_energy_eV_per_atom": 4.23, "band_gap_eV": 0.0, "states_at_fermi_level_per_eV_per_atom": 0.89, "unenhanced_sommerfeld_coefficient_mJ_per_K2_per_mol_of_atoms": 2.1, "density_g_per_cm3": 7.18, "volume_Å3_per_atom": 13.77, "magnetic_order": "ferromagnetic", "kind_of_order_is_decided_in_this_method": true, "net_moment_μB_per_formula_unit": 5.18, "dimensions_of_bonding": 3, "is_polar": false, "nearest_neighbours_Å": {"Ni–Ni": 2.38, "Ca–Ni": 2.8, "Sr–Ni": 2.89}, "neighbours": {"Sr": "18 Ni at 2.89 to 3.19 Å", "Ca": "18 Ni at 2.80 to 3.15 Å", "Ni1": "8 Ni (4 at 2.38 and 4 at 2.45 Å) and 4 Ca at 3.15 Å [icosahedron]", "Ni2": "8 Ni (4 at 2.45 and 4 at 2.51 Å) and 4 Sr at 3.15 Å [icosahedron]", "Ni3": "9 Ni (6 at 2.38 to 2.42 and 3 at 2.76 to 2.85 Å), 2 Ca at 2.83 Å and 1 Sr at 2.91 Å", "Ni4": "9 Ni (6 at 2.40 to 2.45 and 3 at 2.85 to 2.98 Å), 1 Ca at 2.80 Å and 2 Sr at 2.89 Å", "Ni5": "8 Ni at 2.40 to 2.51 Å, 2 Ca at 3.11 Å and 2 Sr at 3.19 Å [icosahedron]"}, "shortest_distances_of_other_pairs_Å": {"Sr–Sr": 3.89, "Ca–Ca": 3.89}, "lowest_mixture_of_other_formulas": [{"formula": "Ni", "share_of_atoms": 0.417}, {"formula": "Ca2Ni7", "space_group": "R-3m", "share_of_atoms": 0.375, "formation_energy_eV_per_atom": -0.105, "structure_is_from": "the Materials Project"}, {"formula": "Sr2Ni3", "space_group": "P-3m1", "share_of_atoms": 0.208, "formation_energy_eV_per_atom": -0.048, "structure_is_from": "OQMD"}], "energy_above_that_mixture_meV_per_atom": 22}, "notes_on_the_results": {"notes": ["The formation energy is relative to fcc Sr (ferromagnetic in r²SCAN, unlike the real metal; the moments lower that metal by about 8 meV per Sr atom), fcc Ca and ferromagnetic fcc Ni.", "The relaxed crystal is itself among the listed phases, one from Alexandria."]}, "run_times": {"relaxation_and_ground_state": ["The learned potential PET-OMat, first guess at the structure, which DFT may not use (12 atoms): 7 s on 4 vCPUs (Intel Xeon).", "r²SCAN single point, 3 runs (12 atoms): from 13 s (280 k-points, light settings) to 33 s (504 k-points) on 4 vCPUs (AMD EPYC), summing to 64 s.", "r²SCAN single point, 12 runs (12 atoms, spin-polarised): from 10 s (280 k-points, light settings) to 20 s (504 k-points) on 16 vCPUs (AMD EPYC), summing to 2.6 min.", "r²SCAN relaxation, 2 runs (12 atoms, 252 k-points): 14 s (8 steps) and 21 s (spin-polarised, 5 steps) on 16 vCPUs (AMD EPYC).", "r²SCAN single point (12 atoms, 280 k-points, spin-polarised, light settings): 2.3 min on 16 vCPUs (AMD EPYC).", "r²SCAN single point with band energies (12 atoms, 504 k-points, bands at 244 k-points, spin-polarised): 26 s on 16 vCPUs (AMD EPYC).", "Together these used 1.7 vCPU-hours."]}}